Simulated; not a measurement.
{"formula": "RbMnVI6", "space_group": "C2", "property": "magnetic ground state among collinear orders", "method": {"name": "r²SCAN+U+rVV10 (U = 1.7 eV on Mn and 1 eV on V)", "program": "dft", "known_error": "On oxides and halides with a U in our tests, it told rightly whether a magnet has a net moment or is an antiferromagnet in 158 of 184, missed measured ordered moments by 0.3 μB on average, and gave an order to 10 of 11 that really have none. Its competing phases and elements may have used any of our builds. Put on one zero, their energies agreed within 0.13 meV per atom in nine of ten, but about one magnetic run in fifty ended in another state."}, "notes": ["The moments are spins alone, and a site's is that within a sphere whose radius is about 0.4 of its atom's shortest bond.", "The values with spin–orbit coupling rest on a further run, with no atom moved and the spins started along c. All the others leave it out.", "In our tests on five chlorides and bromides, the gap in r²SCAN with a U was up to 1.5 eV too narrow.", "With spin–orbit coupling a gap in r²SCAN+U+rVV10 is usually too narrow, so it needn't be nearer the real one than the gap without.", "With a U, an order of the d orbitals can distort a crystal far more than it really does."], "caution": "Some of these results are doubtful; see the notes after them.", "structure": {"cell": {"a": 7.357, "b": 12.707, "c": 7.911, "beta": 90.6}, "sites": [["Rb", "2a", 0, 0, 0], ["Mn", "2b", 0, 0.3317, 0.5], ["V", "2b", 0, 0.6687, 0.5], ["I", "4c", 0.1277, 0.5051, 0.7067], ["I", "4c", 0.1767, 0.8118, 0.7061], ["I", "4c", 0.1929, 0.1807, 0.706]], "relaxed_in": "r²SCAN+U+rVV10 (U = 1.7 eV on Mn and 1 eV on V)", "starting_structure": "a calculated one from the Alexandria database"}, "values": {"magnetic_order": "ferromagnetic", "kind_of_order_is_decided_in_this_method": false, "net_moment_μB_per_formula_unit": 7.0, "magnetisation_T": 0.22, "site_moments_μB": {"Mn": 4.61, "V": 2.02}, "with_spin_orbit": {"sizes_of_spin_moments_μB": {"Mn": 4.61, "V": 2.03}, "net_spin_moment_μB_per_formula_unit": 7.01}, "without_it_on_the_same_k_points": {"sizes_of_spin_moments_μB": {"Mn": 4.61, "V": 2.02}, "net_spin_moment_μB_per_formula_unit": 7.0}, "list_of_orders": [{"order": "spins opposed in none of the Mn–V pairs at 4.22 Å, none at 4.28 Å and all of the Mn–Mn pairs at 7.91 Å", "energy_meV_per_magnetic_atom": -0.1}, {"order": "parallel spins", "energy_meV_per_magnetic_atom": 0}, {"order": "spins opposed in half of the Mn–V pairs at 4.22 Å, none at 4.28 Å and all of the Mn–Mn pairs at 7.91 Å", "energy_meV_per_magnetic_atom": 1.8}, {"order": "spins opposed in all of the Mn–V pairs at 4.22 Å, none at 4.28 Å and all of the Mn–Mn pairs at 7.91 Å", "energy_meV_per_magnetic_atom": 4.2}, {"order": "Mn opposed to V (spins opposed in all of the Mn–V pairs at 4.22 Å, all at 4.28 Å and none of the Mn–Mn pairs at 7.91 Å)", "energy_meV_per_magnetic_atom": 6.9}]}, "ground_state": {"method": "r²SCAN+U+rVV10", "program": "dft", "energy_above_hull_meV_per_atom": 54}, "notes_on_the_results": {"notes": ["By their coarse meshes of k-points, the list's energies can be several meV off.", "The crystal's relaxation began in space group P312 with 9 atoms in the primitive cell, and didn't keep that symmetry.", "The magnetic order is undecided, since the lowest states are too close to rank with confidence. One of them has opposed spins and no net moment, and the values are for another.", "No state is clearly lower than this one, of those found from 13 collinear starts. The list's distances and energies, per Mn or V atom, are from rougher runs with fewer k-points, on the structure relaxed from parallel spins. With the full k-points, and relaxed only where that promised a gain, the best other state lies 0.1 meV per Mn or V atom lower. That is so slight that parallel spins are shown by convention. In the rougher runs, an opposed order at +1.9 meV per Mn or V atom has a gap in r²SCAN+U+rVV10 that is 0.16 eV wider than parallel spins'. The list leaves out further states, from +1.9 up.", "The electrons with a U may settle in several states, and this is the lowest that a search found in this cell. The orbitals with a U have less symmetry than the starting structure, and the atoms were free to follow. A run that starts from free atoms' orbitals, with high parallel spins, ends instead in a metal. That lies 29 meV per atom above the lowest state that a search of the orbitals finds, with both on a starting guess that a learned potential had relaxed and DFT hadn't."]}}